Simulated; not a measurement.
{"material": "amorphous Si₀.₉Ga₀.₁O₁.₄₂N₀.₃₅ on 4H-SiC", "family": "amorphous insulators on GaN and silicon carbide", "design": {"channel": "4H-SiC", "host": "Si", "guest": "Ga", "share": 0.1, "nitrogen": 0.2}, "what": "one periodic stack of amorphous Si₀.₉Ga₀.₁O₁.₄₂N₀.₃₅ and 4H-SiC(0001), with two interfaces", "formula": "Ga4C120H24N16O66Si156", "method": "Quenched from the melt with the learned potential PET-MAD, and partly relaxed in r²SCAN with the channel's inner planes held. The barriers use this stack's line-up, HSE06 edges for the channel, and dielectric-dependent PBE0 edges for the vibrating glass. The channel is two mirrored halves, whose backs are capped with hydrogen and face each other across a gap.", "check_against_measurements": {"summary": "Barriers for holes were compared with 18 photoemission values from three groups, mostly of simple oxides on GaN. A change of insulator within one group's values was 0.63 eV off, against 1.03 eV for predicting no change, but among the metal oxides alone it was hardly better than predicting no change. Barriers for electrons failed the same check (1.6 eV off, no better than no change), and oxynitrides, the interface's own dipole and the other properties are unchecked.", "properties": {"barrier for holes": {"bar": "missed, with an error in a change of 0.63 eV, where 0.5 was allowed and predicting no change gives 1.03", "least_change_taken_as_resolved": "0.65 eV"}}, "failed": {"barrier for electrons": "an error in a change of 1.63 eV, against a bar of 0.50 and 1.60 for predicting no change"}}, "known_limit": "Against 12 measured cases on GaN and SiC, ten of this method's conduction edges were within about 0.8 eV, as often high as low. MgO's was about 3 eV too low, and that of an oxide of Al and Ti 1.5 eV too high. So a change in the barrier for electrons between insulators was no better than predicting none.", "caveats": ["By our own rule, a cell is partly crystallised if its cations' strongest Bragg peak is over half a perfect crystal's. Glassy ones have 0.15 to 0.4 of it, and some lie between.", "The hybrid's gaps of these glasses can miss those of real films by about 2 eV either way. Silica's is 9.9 eV against a measured 8.9 (Afanas'ev and Stesmans, 2000), and MgO's barriers on GaN are 2.3 eV for holes and 0.1 for electrons, against a measured 1.2 and 2.8 (Supardan and colleagues, 2019)."], "against_photoemission": "This very pair wasn't compared. In the check's SiO₂ on 4H-SiC, the insulator's conduction edge over the channel's valence edge is 0.13 eV above one group's measured value, and the barrier for holes is 0.88 eV above one group's measured value. Nitrogen moves the valence edge, and this design may miss by another amount.", "quench_ps": 13.8, "partly_crystallised": false, "strongest_bragg_peak_of_the_cations": 0.277, "barriers_ev": {"electrons": 1.259, "holes": 2.987}, "r2scan_gap_at_one_k_point_ev": 1.62, "largest_force_left_ev_angstrom": 0.133, "structure_from_learned_potential": {"lattice_angstrom": [[9.228, 5.328, 0.0], [-9.228, 5.328, 0.0], [0.0, 0.0, 46.232]], "sites_fractional": [["Si", 0.0155, 0.5095, 0.5954], ["Si", 0.1673, 0.8392, 0.5917], ["Si", 0.9984, 0.0004, 0.5923], ["Si", 0.1634, 0.3297, 0.5945], ["Si", 0.3399, 0.6774, 0.5912], ["Si", 0.3342, 0.1712, 0.5928], ["Si", 0.5001, 0.5008, 0.5902], ["Si", 0.6707, 0.8383, 0.5924], ["Si", 0.503, 0.0111, 0.5929], ["Si", 0.6729, 0.3398, 0.5932], ["Si", 0.8303, 0.6659, 0.5932], ["Si", 0.8358, 0.1654, 0.593], ["C", 0.1709, 0.6733, 0.5786], ["C", 0.3346, 0.0046, 0.5789], ["C", 0.1665, 0.1676, 0.5794], ["C", 0.3307, 0.5009, 0.5802], ["C", 0.5064, 0.8431, 0.5793], ["C", 0.5029, 0.3344, 0.5783], ["C", 0.667, 0.67, 0.5784], ["C", 0.8352, 0.002, 0.5777], ["C", 0.6722, 0.1727, 0.5796], ["C", 0.8422, 0.5047, 0.5806], ["C", 0.9973, 0.8333, 0.5794], ["C", 0.0017, 0.3364, 0.5808], ["Si", 0.1666, 0.6674, 0.5381], ["Si", 0.3336, 0.0009, 0.5382], ["Si", 0.1664, 0.167, 0.5384], ["Si", 0.332, 0.4994, 0.5386], ["Si", 0.5015, 0.8356, 0.5383], ["Si", 0.5005, 0.3329, 0.538], ["Si", 0.6672, 0.6676, 0.538], ["Si", 0.8335, 0.0002, 0.5378], ["Si", 0.6678, 0.1679, 0.5385], ["Si", 0.8355, 0.5007, 0.539], ["Si", 0.9988, 0.8329, 0.5384], ["Si", 0.0001, 0.334, 0.539], ["C", 0.1667, 0.5, 0.5248], ["C", 0.3333, 0.8333, 0.5248], ["C", 0.1667, 1.0, 0.5248], ["C", 0.3333, 0.3333, 0.5248], ["C", 0.5, 0.6667, 0.5248], ["C", 0.5, 0.1667, 0.5248], ["C", 0.6667, 0.5, 0.5248], ["C", 0.8333, 0.8333, 0.5248], ["C", 0.6667, 1.0, 0.5248], ["C", 0.8333, 0.3333, 0.5248], ["C", 0.0, 0.6667, 0.5248], ["C", 0.0, 0.1667, 0.5248], ["Si", 0.1667, 0.5, 0.4838], ["Si", 0.3333, 0.8333, 0.4838], ["Si", 0.1667, 1.0, 0.4838], ["Si", 0.3333, 0.3333, 0.4838], ["Si", 0.5, 0.6667, 0.4838], ["Si", 0.5, 0.1667, 0.4838], ["Si", 0.6667, 0.5, 0.4838], ["Si", 0.8333, 0.8333, 0.4838], ["Si", 0.6667, 1.0, 0.4838], ["Si", 0.8333, 0.3333, 0.4838], ["Si", 0.0, 0.6667, 0.4838], ["Si", 0.0, 0.1667, 0.4838], ["C", 0.1667, 0.6667, 0.4702], ["C", 0.3333, 0.0, 0.4702], ["C", 0.1667, 0.1667, 0.4702], ["C", 0.3333, 0.5, 0.4702], ["C", 0.5, 0.8333, 0.4702], ["C", 0.5, 0.3333, 0.4702], ["C", 0.6667, 0.6667, 0.4702], ["C", 0.8333, 0.0, 0.4702], ["C", 0.6667, 0.1667, 0.4702], ["C", 0.8333, 0.5, 0.4702], ["C", 0.0, 0.8333, 0.4702], ["C", 0.0, 0.3333, 0.4702], ["Si", 0.1667, 0.6667, 0.4294], ["Si", 0.3333, 0.0, 0.4294], ["Si", 0.1667, 0.1667, 0.4294], ["Si", 0.3333, 0.5, 0.4294], ["Si", 0.5, 0.8333, 0.4294], ["Si", 0.5, 0.3333, 0.4294], ["Si", 0.6667, 0.6667, 0.4294], ["Si", 0.8333, 0.0, 0.4294], ["Si", 0.6667, 0.1667, 0.4294], ["Si", 0.8333, 0.5, 0.4294], ["Si", 0.0, 0.8333, 0.4294], ["Si", 0.0, 0.3333, 0.4294], ["C", 1.0, 0.5, 0.4159], ["C", 0.1667, 0.8333, 0.4159], ["C", 0.0, 0.0, 0.4159], ["C", 0.1667, 0.3333, 0.4159], ["C", 0.3333, 0.6667, 0.4159], ["C", 0.3333, 0.1667, 0.4159], ["C", 0.5, 0.5, 0.4159], ["C", 0.6667, 0.8333, 0.4159], ["C", 0.5, 1.0, 0.4159], ["C", 0.6667, 0.3333, 0.4159], ["C", 0.8333, 0.6667, 0.4159], ["C", 0.8333, 0.1667, 0.4159], ["Si", 1.0, 0.5, 0.3749], ["Si", 0.1667, 0.8333, 0.3749], ["Si", 0.0, 0.0, 0.3749], ["Si", 0.1667, 0.3333, 0.3749], ["Si", 0.3333, 0.6667, 0.3749], ["Si", 0.3333, 0.1667, 0.3749], ["Si", 0.5, 0.5, 0.3749], ["Si", 0.6667, 0.8333, 0.3749], ["Si", 0.5, 1.0, 0.3749], ["Si", 0.6667, 0.3333, 0.3749], ["Si", 0.8333, 0.6667, 0.3749], ["Si", 0.8333, 0.1667, 0.3749], ["C", 0.1667, 0.6667, 0.3613], ["C", 0.3333, 0.0, 0.3613], ["C", 0.1667, 0.1667, 0.3613], ["C", 0.3333, 0.5, 0.3613], ["C", 0.5, 0.8333, 0.3613], ["C", 0.5, 0.3333, 0.3613], ["C", 0.6667, 0.6667, 0.3613], ["C", 0.8333, 0.0, 0.3613], ["C", 0.6667, 0.1667, 0.3613], ["C", 0.8333, 0.5, 0.3613], ["C", 0.0, 0.8333, 0.3613], ["C", 0.0, 0.3333, 0.3613], ["H", 0.1667, 0.6667, 0.3381], ["H", 0.3333, 0.0, 0.3381], ["H", 0.1667, 0.1667, 0.3381], ["H", 0.3333, 0.5, 0.3381], ["H", 0.5, 0.8333, 0.3381], ["H", 0.5, 0.3333, 0.3381], ["H", 0.6667, 0.6667, 0.3381], ["H", 0.8333, 0.0, 0.3381], ["H", 0.6667, 0.1667, 0.3381], ["H", 0.8333, 0.5, 0.3381], ["H", 0.0, 0.8333, 0.3381], ["H", 0.0, 0.3333, 0.3381], ["Si", 0.0048, 0.5104, 0.0005], ["Si", 0.169, 0.8388, 0.9999], ["Si", 0.9993, 0.0013, 0.9998], ["Si", 0.1679, 0.3331, 0.9997], ["Si", 0.3346, 0.6667, 0.9999], ["Si", 0.3298, 0.1634, 0.9989], ["Si", 0.4996, 0.5021, 0.0026], ["Si", 0.665, 0.8337, 0.9996], ["Si", 0.5045, 0.9995, 0.9955], ["Si", 0.6684, 0.3369, 0.0015], ["Si", 0.8321, 0.6674, 0.0023], ["Si", 0.8292, 0.1777, 0.9966], ["C", 0.171, 0.6732, 0.0136], ["C", 0.3377, 0.0024, 0.0125], ["C", 0.1658, 0.1665, 0.0138], ["C", 0.3326, 0.4995, 0.0145], ["C", 0.5005, 0.834, 0.0128], ["C", 0.4973, 0.3329, 0.0127], ["C", 0.666, 0.6686, 0.0151], ["C", 0.8321, 0.0063, 0.0106], ["C", 0.6649, 0.1679, 0.0131], ["C", 0.8354, 0.503, 0.0148], ["C", 0.9994, 0.8348, 0.014], ["C", 0.0007, 0.3375, 0.0118], ["Si", 0.1678, 0.6684, 0.0544], ["Si", 0.3349, 0.0005, 0.0536], ["Si", 0.1666, 0.1664, 0.0544], ["Si", 0.3331, 0.5, 0.0549], ["Si", 0.5001, 0.834, 0.0538], ["Si", 0.4988, 0.3323, 0.0544], ["Si", 0.6663, 0.6672, 0.0553], ["Si", 0.8329, 0.0019, 0.0533], ["Si", 0.6661, 0.166, 0.0538], ["Si", 0.8341, 0.5004, 0.0551], ["Si", 0.0003, 0.8338, 0.0546], ["Si", 0.9996, 0.3336, 0.0536], ["C", 0.1667, 0.5, 0.068], ["C", 0.3333, 0.8333, 0.068], ["C", 0.1667, 1.0, 0.068], ["C", 0.3333, 0.3333, 0.068], ["C", 0.5, 0.6667, 0.068], ["C", 0.5, 0.1667, 0.068], ["C", 0.6667, 0.5, 0.068], ["C", 0.8333, 0.8333, 0.068], ["C", 0.6667, 1.0, 0.068], ["C", 0.8333, 0.3333, 0.068], ["C", 0.0, 0.6667, 0.068], ["C", 0.0, 0.1667, 0.068], ["Si", 0.1667, 0.5, 0.1089], ["Si", 0.3333, 0.8333, 0.1089], ["Si", 0.1667, 1.0, 0.1089], ["Si", 0.3333, 0.3333, 0.1089], ["Si", 0.5, 0.6667, 0.1089], ["Si", 0.5, 0.1667, 0.1089], ["Si", 0.6667, 0.5, 0.1089], ["Si", 0.8333, 0.8333, 0.1089], ["Si", 0.6667, 1.0, 0.1089], ["Si", 0.8333, 0.3333, 0.1089], ["Si", 0.0, 0.6667, 0.1089], ["Si", 0.0, 0.1667, 0.1089], ["C", 0.1667, 0.6667, 0.1226], ["C", 0.3333, 0.0, 0.1226], ["C", 0.1667, 0.1667, 0.1226], ["C", 0.3333, 0.5, 0.1226], ["C", 0.5, 0.8333, 0.1226], ["C", 0.5, 0.3333, 0.1226], ["C", 0.6667, 0.6667, 0.1226], ["C", 0.8333, 0.0, 0.1226], ["C", 0.6667, 0.1667, 0.1226], ["C", 0.8333, 0.5, 0.1226], ["C", 0.0, 0.8333, 0.1226], ["C", 0.0, 0.3333, 0.1226], ["Si", 0.1667, 0.6667, 0.1634], ["Si", 0.3333, 0.0, 0.1634], ["Si", 0.1667, 0.1667, 0.1634], ["Si", 0.3333, 0.5, 0.1634], ["Si", 0.5, 0.8333, 0.1634], ["Si", 0.5, 0.3333, 0.1634], ["Si", 0.6667, 0.6667, 0.1634], ["Si", 0.8333, 0.0, 0.1634], ["Si", 0.6667, 0.1667, 0.1634], ["Si", 0.8333, 0.5, 0.1634], ["Si", 0.0, 0.8333, 0.1634], ["Si", 0.0, 0.3333, 0.1634], ["C", 1.0, 0.5, 0.1769], ["C", 0.1667, 0.8333, 0.1769], ["C", 0.0, 0.0, 0.1769], ["C", 0.1667, 0.3333, 0.1769], ["C", 0.3333, 0.6667, 0.1769], ["C", 0.3333, 0.1667, 0.1769], ["C", 0.5, 0.5, 0.1769], ["C", 0.6667, 0.8333, 0.1769], ["C", 0.5, 1.0, 0.1769], ["C", 0.6667, 0.3333, 0.1769], ["C", 0.8333, 0.6667, 0.1769], ["C", 0.8333, 0.1667, 0.1769], ["Si", 1.0, 0.5, 0.2178], ["Si", 0.1667, 0.8333, 0.2178], ["Si", 0.0, 0.0, 0.2178], ["Si", 0.1667, 0.3333, 0.2178], ["Si", 0.3333, 0.6667, 0.2178], ["Si", 0.3333, 0.1667, 0.2178], ["Si", 0.5, 0.5, 0.2178], ["Si", 0.6667, 0.8333, 0.2178], ["Si", 0.5, 1.0, 0.2178], ["Si", 0.6667, 0.3333, 0.2178], ["Si", 0.8333, 0.6667, 0.2178], ["Si", 0.8333, 0.1667, 0.2178], ["C", 0.1667, 0.6667, 0.2315], ["C", 0.3333, 0.0, 0.2315], ["C", 0.1667, 0.1667, 0.2315], ["C", 0.3333, 0.5, 0.2315], ["C", 0.5, 0.8333, 0.2315], ["C", 0.5, 0.3333, 0.2315], ["C", 0.6667, 0.6667, 0.2315], ["C", 0.8333, 0.0, 0.2315], ["C", 0.6667, 0.1667, 0.2315], ["C", 0.8333, 0.5, 0.2315], ["C", 0.0, 0.8333, 0.2315], ["C", 0.0, 0.3333, 0.2315], ["H", 0.1667, 0.6667, 0.2546], ["H", 0.3333, 0.0, 0.2546], ["H", 0.1667, 0.1667, 0.2546], ["H", 0.3333, 0.5, 0.2546], ["H", 0.5, 0.8333, 0.2546], ["H", 0.5, 0.3333, 0.2546], ["H", 0.6667, 0.6667, 0.2546], ["H", 0.8333, 0.0, 0.2546], ["H", 0.6667, 0.1667, 0.2546], ["H", 0.8333, 0.5, 0.2546], ["H", 0.0, 0.8333, 0.2546], ["H", 0.0, 0.3333, 0.2546], ["Si", 0.6704, 0.809, 0.843], ["N", 0.1768, 0.4979, 0.81], ["N", 0.5947, 0.5326, 0.675], ["Si", 0.49, 0.7501, 0.727], ["Si", 0.1648, 0.3348, 0.8129], ["Si", 0.628, 0.2963, 0.7392], ["O", 0.3303, 0.6459, 0.9652], ["O", 0.0012, 0.7829, 0.6754], ["O", 0.0969, 0.7402, 0.7251], ["N", 0.3038, 0.3095, 0.6778], ["Si", 0.3071, 0.6396, 0.902], ["N", 0.407, 0.1811, 0.8754], ["O", 0.6501, 0.0214, 0.9036], ["O", 0.3358, 0.5055, 0.9073], ["O", 0.6015, 0.69, 0.8685], ["O", 0.1627, 0.8591, 0.9645], ["O", 0.8888, 0.4366, 0.7992], ["Si", 0.4763, 0.9082, 0.8196], ["O", 0.8855, 0.2318, 0.7708], ["N", 0.6198, 0.4492, 0.8745], ["Si", 0.9513, 0.6926, 0.7054], ["Si", 0.1939, 0.7534, 0.85], ["O", 0.5135, 0.7716, 0.8253], ["Si", 0.7978, 0.3173, 0.7746], ["O", 0.6818, 0.355, 0.9667], ["O", 0.2236, 0.7488, 0.6697], ["Ga", 0.4268, 0.3496, 0.8594], ["Si", 0.0241, 0.8151, 0.8966], ["O", 0.9821, 0.6898, 0.9204], ["N", 0.9588, 0.0523, 0.7364], ["Si", 0.8351, 0.9934, 0.6422], ["O", 0.6621, 0.1261, 0.6718], ["O", 0.7837, 0.1236, 0.7162], ["Ga", 0.3402, 0.5937, 0.8332], ["O", 0.1597, 0.8513, 0.6263], ["Si", 0.6218, 0.0551, 0.7039], ["O", 0.8069, 0.6585, 0.9668], ["O", 0.5089, 0.4936, 0.625], ["O", 0.1332, 0.2472, 0.7829], ["O", 0.1841, 0.3339, 0.9646], ["O", 0.5823, 0.4059, 0.7255], ["Si", 0.9298, 0.0628, 0.8318], ["Si", 0.1578, 0.8534, 0.6611], ["O", 0.334, 0.4074, 0.832], ["O", 0.5108, 0.5201, 0.9652], ["O", 0.847, 0.9853, 0.677], ["O", 0.454, 0.5957, 0.7122], ["Ga", 0.3269, 0.4909, 0.9474], ["O", 0.9158, 0.8018, 0.7747], ["N", 0.877, 0.016, 0.7962], ["O", 0.6114, 0.2469, 0.9188], ["N", 0.5275, 0.998, 0.9601], ["O", 0.9999, 0.9534, 0.8325], ["Si", 0.2858, 0.0181, 0.8917], ["Si", 0.4888, 0.0584, 0.7637], ["O", 0.9767, 0.9942, 0.6276], ["Si", 0.4172, 0.4994, 0.6825], ["O", 0.4934, 0.2194, 0.6722], ["O", 0.3028, 0.8281, 0.8226], ["O", 0.3503, 0.7041, 0.6257], ["Si", 0.6743, 0.068, 0.8701], ["Si", 0.5049, 0.9485, 0.9262], ["O", 0.6256, 0.8024, 0.7487], ["O", 0.8657, 0.7502, 0.8803], ["O", 0.0491, 0.6339, 0.8343], ["Si", 0.5898, 0.1871, 0.6496], ["O", 0.3029, 0.1421, 0.9631], ["Si", 0.7418, 0.2875, 0.9426], ["N", 0.2699, 0.5173, 0.6684], ["Si", 0.6494, 0.5032, 0.6422], ["Si", 0.9143, 0.1044, 0.7039], ["O", 0.8212, 0.2128, 0.9615], ["Si", 0.2166, 0.7721, 0.7503], ["Si", 0.0068, 0.5607, 0.9318], ["O", 0.6905, 0.8551, 0.628], ["O", 0.6665, 0.8046, 0.9641], ["Si", 0.5975, 0.2806, 0.8854], ["O", 0.3881, 0.9823, 0.9105], ["O", 0.0292, 0.2489, 0.6858], ["O", 0.533, 0.8792, 0.7027], ["O", 0.3124, 0.9441, 0.761], ["N", 0.5415, 0.1159, 0.7279], ["O", 0.0152, 0.9975, 0.9644], ["N", 0.7712, 0.9932, 0.8524], ["Si", 0.6949, 0.626, 0.8858], ["O", 0.1409, 0.3038, 0.6296], ["O", 0.8732, 0.4068, 0.922], ["Si", 0.3331, 0.1816, 0.6632], ["O", 0.8054, 0.3882, 0.7429], ["O", 0.3389, 0.728, 0.7419], ["O", 0.7971, 0.6397, 0.6282], ["O", 0.529, 0.9942, 0.8495], ["N", 0.8108, 0.7057, 0.7195], ["O", 0.7062, 0.2355, 0.8681], ["Si", 0.1672, 0.3336, 0.6645], ["Si", 0.0567, 0.5596, 0.8035], ["N", 0.167, 0.8581, 0.8725], ["O", 0.1198, 0.6717, 0.7772], ["O", 0.6629, 0.6374, 0.9194], ["O", 0.3254, 0.178, 0.6277], ["O", 0.2816, 0.6657, 0.866], ["N", 0.6673, 0.3498, 0.6309], ["O", 0.8341, 0.5245, 0.6934], ["O", 0.4409, 0.7801, 0.9149], ["O", 0.7453, 0.7512, 0.8207], ["O", 0.2348, 0.016, 0.6736], ["Ga", 0.8181, 0.8433, 0.7439], ["O", 0.0497, 0.2305, 0.8378], ["Si", 0.695, 0.5428, 0.7048], ["Si", 0.6697, 0.6622, 0.9531], ["Si", 0.1567, 0.9987, 0.9502], ["O", 0.0677, 0.5322, 0.6304], ["O", 0.0142, 0.5441, 0.966], ["O", 0.1513, 0.5917, 0.9151], ["Si", 0.223, 0.624, 0.6496], ["Si", 0.8953, 0.8661, 0.8035], ["N", 0.6028, 0.238, 0.7759], ["Si", 0.9642, 0.135, 0.7686], ["N", 0.1354, 0.9859, 0.9131], ["O", 0.834, 0.1371, 0.6282], ["O", 0.5343, 0.974, 0.7886], ["O", 0.5063, 0.0481, 0.6275]]}, "structure_after_r2scan": {"lattice_angstrom": [[9.228, 5.328, 0.0], [-9.228, 5.328, 0.0], [0.0, 0.0, 46.232]], "sites_fractional": [["Si", 0.0151, 0.5069, 0.5955], ["Si", 0.1659, 0.8362, 0.5919], ["Si", 0.998, 0.9983, 0.5922], ["Si", 0.1628, 0.3276, 0.5946], ["Si", 0.3392, 0.6745, 0.5914], ["Si", 0.333, 0.1683, 0.5927], ["Si", 0.4992, 0.4986, 0.5907], ["Si", 0.6698, 0.8356, 0.5924], ["Si", 0.5015, 0.0076, 0.5928], ["Si", 0.6715, 0.3362, 0.5933], ["Si", 0.8291, 0.6629, 0.5933], ["Si", 0.8348, 0.1627, 0.5931], ["C", 0.1705, 0.6714, 0.5788], ["C", 0.3331, 0.0019, 0.5791], ["C", 0.166, 0.1658, 0.5795], ["C", 0.3304, 0.4989, 0.5804], ["C", 0.5053, 0.8404, 0.5794], ["C", 0.5019, 0.3324, 0.5785], ["C", 0.6659, 0.6675, 0.5787], ["C", 0.8345, 1.0, 0.5778], ["C", 0.6713, 0.1699, 0.5798], ["C", 0.8414, 0.502, 0.5809], ["C", 0.9964, 0.831, 0.5796], ["C", 0.0007, 0.3339, 0.581], ["Si", 0.1665, 0.6671, 0.5383], ["Si", 0.3333, 0.0003, 0.5383], ["Si", 0.1663, 0.1665, 0.5385], ["Si", 0.3319, 0.4989, 0.5387], ["Si", 0.5013, 0.8351, 0.5384], ["Si", 0.5003, 0.3325, 0.5382], ["Si", 0.667, 0.6673, 0.5381], ["Si", 0.8334, 0.9999, 0.5379], ["Si", 0.6678, 0.1675, 0.5386], ["Si", 0.8355, 0.5002, 0.5391], ["Si", 0.9986, 0.8324, 0.5385], ["Si", 0.9998, 0.3335, 0.5392], ["C", 0.1667, 0.5, 0.5248], ["C", 0.3333, 0.8333, 0.5248], ["C", 0.1667, 1.0, 0.5248], ["C", 0.3333, 0.3333, 0.5248], ["C", 0.5, 0.6667, 0.5248], ["C", 0.5, 0.1667, 0.5248], ["C", 0.6667, 0.5, 0.5248], ["C", 0.8333, 0.8333, 0.5248], ["C", 0.6667, 1.0, 0.5248], ["C", 0.8333, 0.3333, 0.5248], ["C", 0.0, 0.6667, 0.5248], ["C", 0.0, 0.1667, 0.5248], ["Si", 0.1667, 0.5, 0.4838], ["Si", 0.3333, 0.8333, 0.4838], ["Si", 0.1667, 1.0, 0.4838], ["Si", 0.3333, 0.3333, 0.4838], ["Si", 0.5, 0.6667, 0.4838], ["Si", 0.5, 0.1667, 0.4838], ["Si", 0.6667, 0.5, 0.4838], ["Si", 0.8333, 0.8333, 0.4838], ["Si", 0.6667, 1.0, 0.4838], ["Si", 0.8333, 0.3333, 0.4838], ["Si", 0.0, 0.6667, 0.4838], ["Si", 0.0, 0.1667, 0.4838], ["C", 0.1667, 0.6667, 0.4702], ["C", 0.3333, 0.0, 0.4702], ["C", 0.1667, 0.1667, 0.4702], ["C", 0.3333, 0.5, 0.4702], ["C", 0.5, 0.8333, 0.4702], ["C", 0.5, 0.3333, 0.4702], ["C", 0.6667, 0.6667, 0.4702], ["C", 0.8333, 0.0, 0.4702], ["C", 0.6667, 0.1667, 0.4702], ["C", 0.8333, 0.5, 0.4702], ["C", 0.0, 0.8333, 0.4702], ["C", 0.0, 0.3333, 0.4702], ["Si", 0.1667, 0.6667, 0.4294], ["Si", 0.3333, 0.0, 0.4294], ["Si", 0.1667, 0.1667, 0.4294], ["Si", 0.3333, 0.5, 0.4294], ["Si", 0.5, 0.8333, 0.4294], ["Si", 0.5, 0.3333, 0.4294], ["Si", 0.6667, 0.6667, 0.4294], ["Si", 0.8333, 0.0, 0.4294], ["Si", 0.6667, 0.1667, 0.4294], ["Si", 0.8333, 0.5, 0.4294], ["Si", 0.0, 0.8333, 0.4294], ["Si", 0.0, 0.3333, 0.4294], ["C", 1.0, 0.5, 0.4159], ["C", 0.1667, 0.8333, 0.4159], ["C", 0.0, 0.0, 0.4159], ["C", 0.1667, 0.3333, 0.4159], ["C", 0.3333, 0.6667, 0.4159], ["C", 0.3333, 0.1667, 0.4159], ["C", 0.5, 0.5, 0.4159], ["C", 0.6667, 0.8333, 0.4159], ["C", 0.5, 1.0, 0.4159], ["C", 0.6667, 0.3333, 0.4159], ["C", 0.8333, 0.6667, 0.4159], ["C", 0.8333, 0.1667, 0.4159], ["Si", 1.0, 0.5, 0.3749], ["Si", 0.1667, 0.8333, 0.3749], ["Si", 0.0, 0.0, 0.3749], ["Si", 0.1667, 0.3333, 0.3749], ["Si", 0.3333, 0.6667, 0.3749], ["Si", 0.3333, 0.1667, 0.3749], ["Si", 0.5, 0.5, 0.3749], ["Si", 0.6667, 0.8333, 0.3749], ["Si", 0.5, 1.0, 0.3749], ["Si", 0.6667, 0.3333, 0.3749], ["Si", 0.8333, 0.6667, 0.3749], ["Si", 0.8333, 0.1667, 0.3749], ["C", 0.1667, 0.6667, 0.3613], ["C", 0.3333, 0.0, 0.3613], ["C", 0.1667, 0.1667, 0.3613], ["C", 0.3333, 0.5, 0.3613], ["C", 0.5, 0.8333, 0.3613], ["C", 0.5, 0.3333, 0.3613], ["C", 0.6667, 0.6667, 0.3613], ["C", 0.8333, 0.0, 0.3613], ["C", 0.6667, 0.1667, 0.3613], ["C", 0.8333, 0.5, 0.3613], ["C", 0.0, 0.8333, 0.3613], ["C", 0.0, 0.3333, 0.3613], ["H", 0.1667, 0.6667, 0.3381], ["H", 0.3333, 0.0, 0.3381], ["H", 0.1667, 0.1667, 0.3381], ["H", 0.3333, 0.5, 0.3381], ["H", 0.5, 0.8333, 0.3381], ["H", 0.5, 0.3333, 0.3381], ["H", 0.6667, 0.6667, 0.3381], ["H", 0.8333, 0.0, 0.3381], ["H", 0.6667, 0.1667, 0.3381], ["H", 0.8333, 0.5, 0.3381], ["H", 0.0, 0.8333, 0.3381], ["H", 0.0, 0.3333, 0.3381], ["Si", 0.0024, 0.5058, 0.0006], ["Si", 0.1664, 0.8352, 0.0001], ["Si", 0.9978, 0.9986, 0.0001], ["Si", 0.1657, 0.3295, 0.9999], ["Si", 0.3323, 0.6627, 0.9998], ["Si", 0.3276, 0.16, 0.9989], ["Si", 0.4982, 0.4989, 0.0029], ["Si", 0.6638, 0.8309, 0.9997], ["Si", 0.5023, 0.9957, 0.9959], ["Si", 0.6673, 0.3336, 0.0014], ["Si", 0.831, 0.6644, 0.0023], ["Si", 0.8277, 0.1728, 0.9972], ["C", 0.1688, 0.6698, 0.0134], ["C", 0.3359, 0.9993, 0.0125], ["C", 0.1643, 0.1637, 0.0138], ["C", 0.3312, 0.4965, 0.0145], ["C", 0.4987, 0.8305, 0.0127], ["C", 0.4963, 0.3298, 0.0125], ["C", 0.6649, 0.6659, 0.0151], ["C", 0.8309, 0.003, 0.0108], ["C", 0.6632, 0.1648, 0.0132], ["C", 0.8338, 0.5001, 0.0146], ["C", 0.9976, 0.832, 0.0141], ["C", 0.9991, 0.3343, 0.0119], ["Si", 0.1676, 0.6679, 0.0544], ["Si", 0.3345, 1.0, 0.0536], ["Si", 0.1663, 0.1659, 0.0544], ["Si", 0.3328, 0.4994, 0.0549], ["Si", 0.4996, 0.833, 0.0538], ["Si", 0.4984, 0.3315, 0.0544], ["Si", 0.666, 0.6668, 0.0553], ["Si", 0.8326, 0.0012, 0.0535], ["Si", 0.6657, 0.1654, 0.0539], ["Si", 0.8338, 0.5, 0.055], ["Si", 0.9999, 0.8332, 0.0547], ["Si", 0.9993, 0.3331, 0.0537], ["C", 0.1667, 0.5, 0.068], ["C", 0.3333, 0.8333, 0.068], ["C", 0.1667, 1.0, 0.068], ["C", 0.3333, 0.3333, 0.068], ["C", 0.5, 0.6667, 0.068], ["C", 0.5, 0.1667, 0.068], ["C", 0.6667, 0.5, 0.068], ["C", 0.8333, 0.8333, 0.068], ["C", 0.6667, 1.0, 0.068], ["C", 0.8333, 0.3333, 0.068], ["C", 0.0, 0.6667, 0.068], ["C", 0.0, 0.1667, 0.068], ["Si", 0.1667, 0.5, 0.1089], ["Si", 0.3333, 0.8333, 0.1089], ["Si", 0.1667, 1.0, 0.1089], ["Si", 0.3333, 0.3333, 0.1089], ["Si", 0.5, 0.6667, 0.1089], ["Si", 0.5, 0.1667, 0.1089], ["Si", 0.6667, 0.5, 0.1089], ["Si", 0.8333, 0.8333, 0.1089], ["Si", 0.6667, 1.0, 0.1089], ["Si", 0.8333, 0.3333, 0.1089], ["Si", 0.0, 0.6667, 0.1089], ["Si", 0.0, 0.1667, 0.1089], ["C", 0.1667, 0.6667, 0.1226], ["C", 0.3333, 0.0, 0.1226], ["C", 0.1667, 0.1667, 0.1226], ["C", 0.3333, 0.5, 0.1226], ["C", 0.5, 0.8333, 0.1226], ["C", 0.5, 0.3333, 0.1226], ["C", 0.6667, 0.6667, 0.1226], ["C", 0.8333, 0.0, 0.1226], ["C", 0.6667, 0.1667, 0.1226], ["C", 0.8333, 0.5, 0.1226], ["C", 0.0, 0.8333, 0.1226], ["C", 0.0, 0.3333, 0.1226], ["Si", 0.1667, 0.6667, 0.1634], ["Si", 0.3333, 0.0, 0.1634], ["Si", 0.1667, 0.1667, 0.1634], ["Si", 0.3333, 0.5, 0.1634], ["Si", 0.5, 0.8333, 0.1634], ["Si", 0.5, 0.3333, 0.1634], ["Si", 0.6667, 0.6667, 0.1634], ["Si", 0.8333, 0.0, 0.1634], ["Si", 0.6667, 0.1667, 0.1634], ["Si", 0.8333, 0.5, 0.1634], ["Si", 0.0, 0.8333, 0.1634], ["Si", 0.0, 0.3333, 0.1634], ["C", 1.0, 0.5, 0.1769], ["C", 0.1667, 0.8333, 0.1769], ["C", 0.0, 0.0, 0.1769], ["C", 0.1667, 0.3333, 0.1769], ["C", 0.3333, 0.6667, 0.1769], ["C", 0.3333, 0.1667, 0.1769], ["C", 0.5, 0.5, 0.1769], ["C", 0.6667, 0.8333, 0.1769], ["C", 0.5, 1.0, 0.1769], ["C", 0.6667, 0.3333, 0.1769], ["C", 0.8333, 0.6667, 0.1769], ["C", 0.8333, 0.1667, 0.1769], ["Si", 1.0, 0.5, 0.2178], ["Si", 0.1667, 0.8333, 0.2178], ["Si", 0.0, 0.0, 0.2178], ["Si", 0.1667, 0.3333, 0.2178], ["Si", 0.3333, 0.6667, 0.2178], ["Si", 0.3333, 0.1667, 0.2178], ["Si", 0.5, 0.5, 0.2178], ["Si", 0.6667, 0.8333, 0.2178], ["Si", 0.5, 1.0, 0.2178], ["Si", 0.6667, 0.3333, 0.2178], ["Si", 0.8333, 0.6667, 0.2178], ["Si", 0.8333, 0.1667, 0.2178], ["C", 0.1667, 0.6667, 0.2315], ["C", 0.3333, 0.0, 0.2315], ["C", 0.1667, 0.1667, 0.2315], ["C", 0.3333, 0.5, 0.2315], ["C", 0.5, 0.8333, 0.2315], ["C", 0.5, 0.3333, 0.2315], ["C", 0.6667, 0.6667, 0.2315], ["C", 0.8333, 0.0, 0.2315], ["C", 0.6667, 0.1667, 0.2315], ["C", 0.8333, 0.5, 0.2315], ["C", 0.0, 0.8333, 0.2315], ["C", 0.0, 0.3333, 0.2315], ["H", 0.1667, 0.6667, 0.2546], ["H", 0.3333, 0.0, 0.2546], ["H", 0.1667, 0.1667, 0.2546], ["H", 0.3333, 0.5, 0.2546], ["H", 0.5, 0.8333, 0.2546], ["H", 0.5, 0.3333, 0.2546], ["H", 0.6667, 0.6667, 0.2546], ["H", 0.8333, 0.0, 0.2546], ["H", 0.6667, 0.1667, 0.2546], ["H", 0.8333, 0.5, 0.2546], ["H", 0.0, 0.8333, 0.2546], ["H", 0.0, 0.3333, 0.2546], ["Si", 0.6619, 0.7913, 0.8432], ["N", 0.169, 0.4802, 0.8112], ["N", 0.5944, 0.5224, 0.6756], ["Si", 0.4908, 0.7378, 0.7274], ["Si", 0.1553, 0.3171, 0.8147], ["Si", 0.6265, 0.2802, 0.7394], ["O", 0.327, 0.6394, 0.9651], ["O", 0.0001, 0.7696, 0.6765], ["O", 0.0955, 0.7213, 0.7256], ["N", 0.3034, 0.3028, 0.6776], ["Si", 0.3022, 0.6253, 0.9024], ["N", 0.3997, 0.1688, 0.8767], ["O", 0.6436, 0.0062, 0.904], ["O", 0.3329, 0.4923, 0.9077], ["O", 0.5928, 0.6721, 0.8686], ["O", 0.1588, 0.8535, 0.9647], ["O", 0.883, 0.4236, 0.7997], ["Si", 0.4683, 0.8913, 0.8203], ["O", 0.885, 0.2197, 0.7725], ["N", 0.6127, 0.4355, 0.8762], ["Si", 0.9501, 0.6764, 0.706], ["Si", 0.187, 0.7383, 0.8506], ["O", 0.5044, 0.7535, 0.8257], ["Si", 0.7941, 0.3023, 0.7753], ["O", 0.6804, 0.3472, 0.9664], ["O", 0.2265, 0.7456, 0.6699], ["Ga", 0.4171, 0.3395, 0.8628], ["Si", 0.0184, 0.8019, 0.897], ["O", 0.9762, 0.6735, 0.9201], ["N", 0.9548, 0.0399, 0.737], ["Si", 0.8344, 0.9895, 0.6421], ["O", 0.6583, 0.1158, 0.6721], ["O", 0.7819, 0.113, 0.7164], ["Ga", 0.3321, 0.5779, 0.8339], ["O", 0.1549, 0.8435, 0.6267], ["Si", 0.6197, 0.0415, 0.7038], ["O", 0.8049, 0.6544, 0.9669], ["O", 0.5088, 0.4904, 0.6256], ["O", 0.1288, 0.2291, 0.7849], ["O", 0.1805, 0.3285, 0.9647], ["O", 0.5811, 0.3897, 0.7257], ["Si", 0.9205, 0.0454, 0.8326], ["Si", 0.1553, 0.8455, 0.6613], ["O", 0.322, 0.3911, 0.8353], ["O", 0.5095, 0.5165, 0.9654], ["O", 0.8467, 0.9797, 0.677], ["O", 0.4537, 0.5829, 0.7129], ["Ga", 0.3256, 0.484, 0.9481], ["O", 0.9153, 0.7898, 0.7755], ["N", 0.8706, 0.9999, 0.7969], ["O", 0.6062, 0.2303, 0.9192], ["N", 0.525, 0.9916, 0.9603], ["O", 0.99, 0.9359, 0.8336], ["Si", 0.2795, 0.0037, 0.8924], ["Si", 0.4859, 0.0421, 0.764], ["O", 0.9766, 0.992, 0.6277], ["Si", 0.4167, 0.4904, 0.6826], ["O", 0.489, 0.2067, 0.6726], ["O", 0.2953, 0.8111, 0.8231], ["O", 0.3516, 0.6987, 0.6261], ["Si", 0.6651, 0.051, 0.8705], ["Si", 0.4993, 0.9354, 0.9268], ["O", 0.6254, 0.7898, 0.7492], ["O", 0.8599, 0.7379, 0.8807], ["O", 0.043, 0.6175, 0.835], ["Si", 0.5878, 0.179, 0.6497], ["O", 0.2991, 0.1364, 0.963], ["Si", 0.7368, 0.2735, 0.9431], ["N", 0.2699, 0.5119, 0.6691], ["Si", 0.6488, 0.4965, 0.6423], ["Si", 0.9141, 0.0959, 0.7043], ["O", 0.8176, 0.2009, 0.9618], ["Si", 0.2154, 0.7564, 0.7508], ["Si", 0.001, 0.5448, 0.9317], ["O", 0.6901, 0.8511, 0.6281], ["O", 0.6662, 0.8018, 0.9642], ["Si", 0.5908, 0.2659, 0.8861], ["O", 0.3819, 0.9669, 0.9107], ["O", 0.0302, 0.2422, 0.6867], ["O", 0.5341, 0.8652, 0.7029], ["O", 0.3094, 0.9286, 0.7616], ["N", 0.5386, 0.0991, 0.7283], ["O", 0.012, 0.9932, 0.9646], ["N", 0.7609, 0.9753, 0.8527], ["Si", 0.6897, 0.6135, 0.8866], ["O", 0.1402, 0.3009, 0.6299], ["O", 0.8675, 0.3909, 0.9219], ["Si", 0.3307, 0.1732, 0.6631], ["O", 0.8034, 0.372, 0.7434], ["O", 0.34, 0.7158, 0.7425], ["O", 0.7954, 0.6339, 0.6284], ["O", 0.518, 0.9746, 0.8504], ["N", 0.8102, 0.6887, 0.7207], ["O", 0.696, 0.2182, 0.8679], ["Si", 0.1668, 0.3282, 0.6647], ["Si", 0.0512, 0.5441, 0.8041], ["N", 0.1612, 0.8438, 0.873], ["O", 0.1189, 0.6564, 0.7778], ["O", 0.6588, 0.6319, 0.9197], ["O", 0.3245, 0.1719, 0.6278], ["O", 0.2767, 0.6516, 0.8664], ["N", 0.6649, 0.3427, 0.6314], ["O", 0.8332, 0.5092, 0.6938], ["O", 0.4354, 0.7663, 0.9153], ["O", 0.7365, 0.7339, 0.8209], ["O", 0.2274, 0.0084, 0.6736], ["Ga", 0.8174, 0.8297, 0.744], ["O", 0.0384, 0.2128, 0.8392], ["Si", 0.6937, 0.5279, 0.7051], ["Si", 0.6679, 0.6585, 0.9535], ["Si", 0.1522, 0.9923, 0.9506], ["O", 0.0692, 0.5289, 0.6306], ["O", 0.0106, 0.5337, 0.9658], ["O", 0.1451, 0.5748, 0.9148], ["Si", 0.2245, 0.6194, 0.6498], ["Si", 0.8881, 0.85, 0.8041], ["N", 0.6008, 0.2205, 0.7761], ["Si", 0.9603, 0.1199, 0.7696], ["N", 0.1293, 0.972, 0.9135], ["O", 0.8324, 0.1333, 0.6285], ["O", 0.5286, 0.9565, 0.7894], ["O", 0.5048, 0.0416, 0.6275]]}, "definitions": "The barrier for holes is the channel's valence edge less the insulator's, and that for electrons is the insulator's conduction edge less the channel's. By our own rule, the glass's valence edge passes over one filled level for every 20 anions, which in oxides usually puts it 0.2 to 0.7 eV under the highest, and with nitrogen can put it further. Its conduction edge passes over up to as many empty levels that are spread over fewer than ten atoms.", "run_times": ["r²SCAN and HSE06 on the channel's crystal (8 atoms): 8 s on 16 vCPUs (Intel Xeon).", "melt, quench and vibrations of the glass with PET-MAD, 6 runs (119 atoms): 2,761 to 3,071 s each on 4 vCPUs (AMD EPYC).", "r²SCAN relaxation of the glass in the DFT code, 5 runs (119 atoms): 201 to 391 s each on 16 vCPUs (Intel Xeon).", "levels of the glass in the DFT code, once with HSE06 and twice with dielectric-dependent PBE0, 5 runs (119 atoms): 186 to 902 s each on 16 vCPUs (AMD EPYC, Intel Xeon).", "r²SCAN relaxation of the glass in the DFT code, with no result: 1,004 s on 16 vCPUs (Intel Xeon).", "melt and quench of the insulator on the channel with PET-MAD, 10 runs (290 atoms): 776 to 1,703 s each on 16 vCPUs (AMD EPYC, Intel Xeon).", "r²SCAN relaxation of the stack in the DFT code, 10 runs (386 atoms): 188 to 549 s each on 16 vCPUs (Intel Xeon)."]}